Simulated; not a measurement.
{"formula": "Ba6Tc2ON6", "space_group": "R-3", "property": "relaxed structure and formation energy", "method": {"name": "r²SCAN", "program": "dft", "known_error": "On compounds other than oxides and halides in our tests, it missed measured formation enthalpies by 0.06 eV per atom and volumes by 1.6% on average. Its competing phases and elements may have used any of our builds. Put on one zero, their energies agreed within 0.13 meV per atom in nine of ten, but about one magnetic run in fifty ended in another state."}, "notes": ["A learned potential took the relaxation's first steps, and DFT finished it. No distortion of lower symmetry was looked for, except any that an order of spins or orbitals brings, so the crystal may be unstable against one.", "The hull is built from a list of measured and predicted phases of these elements, in the same method. Most of those were relaxed by a learned potential and then loosely by DFT, which in a few left the potential's cell as it was.", "In our tests the cohesive energies of 22 transition metals missed by 0.4 eV per atom on average, and a compound carries its elements' errors in proportion.", "The density takes Tc's mass number as 98.", "The states at the Fermi level are averaged over about 0.1 eV.", "The formation energy is relative to bcc Ba, hcp Tc, O₂ molecules and N₂ molecules.", "Our list of phases has no other structure of this formula, so none was compared.", "Technetium has no stable isotope, so this crystal is radioactive.", "r²SCAN can give a metal moments that are too large, or that the real one lacks, and can choose the wrong order."], "values": {"formation_energy_eV_per_atom": -1.086, "energy_above_hull_meV_per_atom": 3, "cohesive_energy_eV_per_atom": 4.84, "band_gap_eV": 0.0, "states_at_fermi_level_per_eV_per_atom": 0.39, "unenhanced_sommerfeld_coefficient_mJ_per_K2_per_mol_of_atoms": 0.91, "density_g_per_cm3": 5.65, "volume_Å3_per_atom": 21.96, "magnetic_order": "ferromagnetic", "kind_of_order_is_decided_in_this_method": true, "net_moment_μB_per_formula_unit": 2.0, "dimensions_of_bonding": 3, "is_polar": false, "nearest_neighbours_Å": {"Tc–N": 1.8, "Ba–O": 2.72}, "neighbours": {"Ba": "1 O at 2.72 Å and 5 N at 2.90 to 3.05 Å", "Tc": "3 N at 1.80 Å [TcN₃ trigonal plane]", "O": "6 Ba at 2.72 Å", "N": "1 Tc at 1.80 Å and 5 Ba at 2.90 to 3.05 Å"}, "shortest_distances_of_other_pairs_Å": {"Ba–Tc": 3.42, "Ba–Ba": 3.67}, "lowest_mixture_of_other_formulas": [{"formula": "Ba3TcN4", "space_group": "Pbca", "share_of_atoms": 0.533, "formation_energy_eV_per_atom": -0.889, "structure_is_by_analogy": true}, {"formula": "Ba3TcN3", "space_group": "P6_3/m", "share_of_atoms": 0.311, "formation_energy_eV_per_atom": -0.793, "structure_is_by_analogy": true}, {"formula": "BaO", "space_group": "Fm-3m", "share_of_atoms": 0.133, "formation_energy_eV_per_atom": -2.759, "structure_is_from": "the Materials Project"}, {"formula": "Tc", "share_of_atoms": 0.022}], "energy_above_that_mixture_meV_per_atom": 3}, "structure": {"cell": {"a": 8.12, "c": 17.305}, "sites": [["Ba", "18f", 0.0162, 0.4296, 0.7489], ["Tc", "6c", 0, 0, 0.2509], ["O", "3a", 0, 0, 0], ["N", "18f", 0.0052, 0.2246, 0.2481]], "relaxed_in": "r²SCAN", "before_relaxation": {"source": "a guess, made by putting other elements into another crystal's structure, and relaxing or resizing it with learned potentials", "space_group": "R-3", "cell": {"a": 8.089, "c": 17.382}, "sites": [["Ba", "18f", 0.0209, 0.4324, 0.749], ["Tc", "6c", 0, 0, 0.2506], ["O", "3a", 0, 0, 0], ["N", "18f", 0.0129, 0.2284, 0.2454]]}}, "notes_on_the_results": {"notes": ["Through its 1 O and 5 N, Ba shares faces with 2 Ba, edges with 6 Ba and 1 Tc, and corners with 7 Ba (Ba–N/O–Ba 97 to 180°) and 3 Tc. Through its 3 N, Tc shares edges with 3 Ba, and corners with 9 Ba.", "The relaxed crystal is itself among the listed phases, one built by analogy with a form of Ba₆Re₂ON₆.", "A distortion to a lower symmetry strains the crystal by up to 0.3% and shifts atoms by up to 0.02 Å, which is averaged out in the structure that is given. Before that averaging, Tc has 3 N (2 at 1.80 and 1 at 1.82 Å).", "Its Fermi level lies about 0.9 eV above a gap of about 0.8 eV, with 2 electrons between them for every 15 atoms."]}, "run_times": {"relaxation_and_ground_state": ["The learned potential PET-MAD, first guess at the structure, which DFT may not use (15 atoms): 14 s on 4 vCPUs (Intel Xeon).", "r²SCAN single point, 2 runs (15 atoms, spin-polarised): 9 s (3×3×3 k-mesh) and 25 s (4×4×4 k-mesh, light settings) on 4 vCPUs.", "r²SCAN single point, 26 runs: from 7 s (15 atoms, 162 k-points, light settings) to 2.3 min (30 atoms, 144 k-points, spin-polarised) on 16 vCPUs, summing to 17 min.", "r²SCAN relaxation, 4 runs (15 atoms): from 20 s (5×5×5 k-mesh, 5 steps) to 2.2 min (5×5×5 k-mesh, spin-polarised, 11 steps) on 16 vCPUs (Intel Xeon), summing to 4.1 min.", "r²SCAN single point with band energies, 3 runs (15 atoms, 252 k-points, spin-polarised): from 82 s (bands at 75 k-points) to 2.2 min (bands at 324 k-points) on 16 vCPUs (Intel Xeon), summing to 5.1 min.", "Together these used 7.0 vCPU-hours."]}}